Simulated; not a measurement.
{"formula": "Co14NiPd", "space_group": "Amm2", "property": "orbital make-up of the electronic states", "method": {"name": "r²SCAN, with Löwdin's projections of the states", "program": "our DFT code", "known_error": "In our tests on 61 crystals, our DFT code and VASP agreed within 0.05 eV on a centre and 1 point on a share nine times in ten, but another choice of orbitals often changes a share by 10 to 60% of itself, and typically moves a centre by 0.1 eV, or by 0.3 for an early metal's d and 0.7 for a metal's p."}, "notes": ["Our DFT code projects the states on free atoms' orbitals, made orthogonal by Löwdin's method, and our own script averages over energy, so counts and shares are approximate.", "A shell's centre is the mean energy of the middle 80% of its filled states, over all its element's atoms, and its marks are the means around their 10% and 90% points. Its count includes its share of the bonds, so a formally empty shell has one too.", "Energies are from the Fermi level, and states are counted down to −12 eV. A shell may have gaps between its marks, so its centre is a mean and needn't be a level. Weight in a distant band can pull a mark far out, and the centre too.", "Densities of states are of both spins, and are converged to about 5%, except beside narrow peaks and in dips. Those at the Fermi level are averaged over about 0.1 eV, so beside a steep edge they take in its tail.", "The rest of the states lies in shells that aren't named, such as most elements' outer s, or in no orbital, as between the atoms. Most metals' empty p shells aren't projected on, so their neighbours' counts and shares take in part of that weight.", "The remaining notes are on the crystal's structure and ground state.", "r²SCAN puts the magnetic metals Cr, Fe and Co too low in energy beside many of their compounds, so one that has been made can seem unstable, most of all where that element is among its competing phases.", "r²SCAN can give a metal moments that are too large, or that the real one lacks, and can choose the wrong order."], "structure": {"cell": {"a": 8.1, "b": 4.97, "c": 8.706}, "sites": [["Co", "2a", 0, 0, 0.002], ["Co", "2a", 0, 0, 0.5], ["Co", "4c", 0.243, 0, 0.6668], ["Co", "4c", 0.2506, 0, 0.1653], ["Co", "4d", 0, 0.2479, 0.2493], ["Co", "4e", 0.5, 0.2483, 0.7515], ["Co", "8f", 0.2446, 0.246, 0.9135], ["Ni", "2b", 0.5, 0, 0.9991], ["Pd", "2b", 0.5, 0, 0.5005]], "relaxed_in": "r²SCAN", "starting_structure": "a calculated one from the Alexandria database"}, "values": {"filled_shells": {"Co 3d": {"electrons_per_atom": 7.8, "centre_eV": -2.73, "lower_mark_eV": -4.9, "upper_mark_eV": -0.8}, "Ni 3d": {"electrons_per_atom": 8.8, "centre_eV": -2.37, "lower_mark_eV": -4.5, "upper_mark_eV": -1.0}, "Pd 4d": {"electrons_per_atom": 9.3, "centre_eV": -4.22, "lower_mark_eV": -5.9, "upper_mark_eV": -1.5}}, "states_at_the_fermi_level_per_eV_per_atom": 0.82, "mean_states_per_eV_per_atom_in_ranges_from_the_fermi_level": {"−1.5 to 0 eV": 1.21, "−0.3 to 0 eV": 0.75, "0 to 0.3 eV": 0.78, "0 to 1.5 eV": 1.13}, "shares_at_the_fermi_level_percent": {"Co 3d": 82, "Ni 3d": 4, "Pd 4d": 2, "the rest": 12}, "states_at_the_fermi_level_per_eV_per_atom_of_its_element": {"Co 3d": 0.76, "Ni 3d": 0.55, "Pd 4d": 0.23}}, "ground_state": {"method": "r²SCAN", "program": "our DFT code", "energy_above_hull_meV_per_atom": 47, "magnetic_order": "ferromagnetic"}, "notes_on_the_results": {"notes": ["Within 1.5 eV of the Fermi level the density of states, per eV and atom and averaged over about 0.1 eV, is highest (2.73) at the lower end of that range. Within 1.5 eV of the Fermi level it is lowest (0.70) at −0.20 eV."]}, "run_times": {"this_property": ["Our DFT code, r²SCAN single point with density of states (16 atoms, 320 k-points, 1,800-point k-mesh for the density of states, spin-polarised): 6.9 min on 16 vCPUs (Intel Xeon)."]}}